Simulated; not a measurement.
{"material": "amorphous SiO₂/largely crystalline HfO₂ with an oxide layer of 75% Sc and 25% Be", "family": "dipole layers between amorphous silica and largely crystalline hafnia", "design": {"dopant": "Be", "codopant": "Sc", "share": 75}, "added_cations_1e14_per_cm2": {"Be": 1.81, "Sc": 5.44}, "method": "Learned potentials made this structure. NEP89 quenched the two films, and PET-MAD relaxed them, and then, with every mass set to 25 u, melted the middle of the stack at 5000 K, held it at 3200 K for 4.5 ps, cooled it to 1400 K in 9 ps and then to 100 K, and relaxed it. r²SCAN at 500 eV (PAW, Γ point, dipole correction) then relaxed it for up to 12 steps, towards 0.12 eV/Å. Atoms tagged 0 stayed where the potentials put them, and those tagged 2 moved as one body. The undoped stacks' and crystalline oxides' values were calculated beforehand in the DFT code, with the same PAW files. A threshold shift is the vacuum step of a blank, which is the same stack with a layer of HfO₂, less this stack's.", "check_against_measurements": "This method missed its check: for six elements, differences between mean shifts were 0.32 V off, where 0.25 was allowed and predicting no change gives 0.44. That supports a large change's direction, and not its size. The other quantities are unchecked. No measured shift was compared for Be. Measured with Sc alone, in other stacks: −0.05 V for a whole film of its oxide, with fixed charge taken out (Adachi et al., ECS Transactions 11(4), 157, 2007).", "limits": "There is no silicon channel, gate metal or fixed charge, and the layer was put at the interface by hand. The potentials have no explicit long-range electrostatics. PET-MAD's energies favour large dipoles more than r²SCAN's do, so it probably exaggerates differences between layers. The slab's free faces can set its gap. The melt's height is fixed by an assumed volume for each oxide, which the added thickness mostly repeats.", "note": "This is one small glass. Its step scatters from glass to glass by 0.6 to 1.2 V, depending on the layer, so only the mean of many is a prediction. A state's shares are as the DFT code divides it among the atoms, and another division would give other shares.", "zero_of_the_shifts": "The blank only adds HfO₂ to HfO₂, which should shift nothing, yet its vacuum step lies 0.26 ± 0.05 V from that of the stack with no layer, for an unknown cause. So the zero of these shifts is unsure by about that much, and those from the blank were mostly more negative than the measured ones. This layer's mean shift is negative from the blank and positive from the stack with no layer, so the calculation doesn't show which way it moves a threshold.", "threshold_shift_of_all_cells_V": {"mean": -0.103, "standard_error": 0.061, "cells": 128, "mean_from_the_stack_with_no_layer": 0.162}, "r2SCAN": {"vacuum_step_hafnia_less_silica_eV": -0.775, "slab_gap_eV": 4.381, "highest_filled_state_shares": {"O": 0.92, "Si": 0.0, "Hf": 0.01, "Sc": 0.03, "Be": 0.03}, "lowest_empty_state_shares": {"O": 0.39, "Si": 0.0, "Hf": 0.6, "Sc": 0.0, "Be": 0.0}, "threshold_shift_V": -0.328, "largest_force_left_eV_per_angstrom": 0.106, "dopants": {"Be": {"effective_coordination_number": 2.96, "oxygen_bond_angstrom": 1.541, "share_of_its_oxygens_on_Si": 0.2, "share_of_its_oxygens_on_Hf": 0.6}, "Sc": {"effective_coordination_number": 4.39, "oxygen_bond_angstrom": 2.049, "share_of_its_oxygens_on_Si": 0.42, "share_of_its_oxygens_on_Hf": 0.47}}, "Si_O_Si_bridges": 44, "oxygens_on_one_Si": 8, "O_O_bonds": 0}, "structure_from_the_learned_potentials": {"cell_angstrom": [10.5, 10.5, 28.0], "elements": "O Si O Si O O Si Si O Si O Si O O O O Si O O O O Si Si O O O Si O O O O O Si O O O O Si O O O O Si O O Si Si Si O O O Si O O Si O O O O O O Si Si O O O O O Si Si Si Si O O O O O Hf O Hf O Hf O O O O Hf O O O Hf O O O Hf Hf O O O O O Hf O O O Hf O O O O O Hf Hf Hf Hf Hf Hf O O Hf O O O O Hf Hf O Hf O O Hf O Hf O O O O Hf Hf Hf O O O O O Sc O Sc O O O O Sc O O O Sc O O Sc Sc Be Be", "tags": "1100011110000011101010000110011010101000100101000000110010011111111111001212111211112212122112111112212212221221121221222122121222221111221212111111111111111111111", "positions_angstrom": [[10.179, 7.453, 11.455], [7.061, 2.094, 10.973], [5.775, 4.204, 5.322], [0.482, 7.724, 5.965], [7.397, 4.171, 7.332], [2.629, 3.638, 9.755], [5.387, 10.208, 10.728], [3.058, 1.64, 15.446], [6.577, 3.378, 11.814], [7.151, 4.893, 5.885], [1.87, 5.605, 8.201], [2.647, 4.184, 8.211], [4.549, 8.046, 6.223], [10.038, 4.964, 7.197], [6.971, 2.438, 9.411], [7.011, 5.246, 10.254], [6.456, 6.598, 9.581], [0.224, 9.252, 5.421], [7.718, 7.595, 9.345], [6.677, 8.81, 7.336], [5.873, 1.072, 11.424], [1.114, 0.074, 5.874], [10.056, 5.0, 5.566], [2.691, 8.866, 8.126], [0.391, 0.531, 7.242], [0.051, 5.639, 13.988], [1.869, 3.524, 11.198], [0.072, 7.45, 7.541], [1.223, 1.496, 5.092], [10.059, 5.748, 9.599], [10.132, 10.29, 11.818], [8.544, 4.627, 5.061], [2.812, 9.023, 9.741], [0.797, 4.043, 5.085], [2.833, 3.452, 12.471], [3.434, 2.932, 5.377], [6.652, 9.916, 9.745], [5.918, 7.465, 6.854], [4.088, 4.281, 7.476], [10.306, 6.548, 5.083], [3.302, 7.809, 10.716], [8.363, 1.619, 7.427], [0.286, 5.98, 8.221], [0.754, 2.305, 11.252], [2.669, 10.062, 5.927], [7.347, 4.839, 11.806], [9.507, 0.617, 8.049], [7.537, 9.067, 8.682], [5.611, 6.534, 8.147], [2.092, 7.518, 5.913], [8.942, 9.605, 8.154], [4.738, 3.371, 6.279], [8.552, 1.784, 11.528], [9.894, 1.14, 9.489], [7.131, 2.637, 7.816], [1.788, 3.089, 7.339], [9.006, 4.926, 11.796], [5.706, 2.26, 7.05], [6.842, 6.506, 5.917], [4.36, 1.46, 14.462], [3.977, 10.187, 9.945], [10.041, 1.238, 11.071], [4.494, 7.717, 11.828], [5.657, 7.136, 10.873], [1.08, 4.973, 11.53], [5.144, 9.279, 12.093], [2.608, 3.216, 15.579], [1.354, 9.303, 10.358], [0.51, 8.881, 11.728], [10.24, 5.851, 11.191], [1.808, 2.898, 5.701], [3.081, 8.616, 6.561], [2.082, 0.707, 19.178], [2.042, 9.116, 22.935], [3.484, 0.904, 16.894], [5.542, 9.114, 22.931], [5.733, 8.019, 18.937], [0.248, 6.933, 18.843], [1.723, 8.211, 18.504], [3.793, 2.716, 22.497], [0.701, 3.215, 17.753], [3.912, 1.653, 18.767], [7.269, 0.302, 17.163], [2.511, 8.39, 15.505], [3.795, 4.186, 21.106], [7.295, 4.184, 21.115], [5.473, 4.471, 17.579], [2.051, 6.673, 22.879], [0.14, 0.072, 17.39], [0.292, 4.189, 21.118], [7.292, 2.712, 22.501], [4.215, 7.039, 13.219], [5.485, 0.279, 19.177], [9.042, 6.672, 22.886], [3.783, 7.187, 18.855], [0.152, 1.48, 18.769], [1.698, 0.793, 15.156], [9.157, 8.054, 18.796], [4.007, 6.075, 17.159], [2.046, 3.864, 22.927], [7.297, 1.459, 20.915], [5.787, 9.35, 17.381], [3.801, 6.714, 20.921], [0.285, 1.463, 20.92], [2.332, 5.763, 15.252], [5.545, 5.303, 21.403], [0.29, 9.434, 21.121], [7.296, 6.712, 20.924], [0.21, 2.908, 14.065], [3.791, 9.434, 21.114], [9.041, 3.863, 22.935], [9.266, 4.324, 17.521], [2.137, 4.653, 17.164], [3.794, 7.965, 22.508], [1.953, 9.591, 16.979], [0.292, 7.967, 22.514], [9.043, 5.304, 21.411], [3.814, 8.952, 17.761], [5.544, 1.42, 22.867], [7.293, 7.964, 22.511], [3.792, 1.459, 20.915], [9.027, 0.313, 19.379], [7.295, 9.431, 21.117], [5.544, 6.67, 22.88], [8.932, 9.606, 16.341], [0.291, 2.716, 22.505], [5.854, 2.703, 18.452], [5.544, 0.048, 21.398], [0.295, 6.715, 20.929], [9.041, 9.115, 22.939], [2.041, 0.051, 21.404], [5.54, 3.862, 22.928], [7.475, 6.949, 18.741], [7.345, 5.327, 17.519], [6.978, 1.629, 14.075], [9.127, 5.509, 19.315], [2.041, 1.424, 22.872], [9.041, 0.052, 21.405], [7.35, 1.389, 18.826], [2.046, 5.305, 21.405], [3.532, 3.507, 18.126], [9.039, 1.421, 22.878], [9.516, 0.754, 15.119], [5.404, 5.58, 19.325], [0.291, 5.717, 17.187], [0.919, 7.358, 14.67], [5.395, 4.085, 15.637], [3.969, 7.154, 15.236], [2.128, 5.674, 19.153], [8.853, 2.692, 18.596], [7.088, 5.088, 13.371], [7.402, 8.193, 16.996], [5.748, 3.162, 14.031], [1.245, 8.565, 13.089], [8.653, 3.799, 15.786], [7.673, 9.761, 14.614], [1.702, 4.267, 13.954], [10.46, 8.405, 16.042], [5.172, 8.997, 15.446], [5.789, 10.326, 14.117], [9.17, 4.275, 14.028], [8.174, 0.735, 14.427], [0.315, 1.501, 14.776]]}, "structure_after_r2SCAN": {"cell_angstrom": [10.5, 10.5, 28.0], "elements": "O Si O Si O O Si Si O Si O Si O O O O Si O O O O Si Si O O O Si O O O O O Si O O O O Si O O O O Si O O Si Si Si O O O Si O O Si O O O O O O Si Si O O O O O Si Si Si Si O O O O O Hf O Hf O Hf O O O O Hf O O O Hf O O O Hf Hf O O O O O Hf O O O Hf O O O O O Hf Hf Hf Hf Hf Hf O O Hf O O O O Hf Hf O Hf O O Hf O Hf O O O O Hf Hf Hf O O O O O Sc O Sc O O O O Sc O O O Sc O O Sc Sc Be Be", "tags": "1100011110000011101010000110011010101000100101000000110010011111111111001212111211112212122112111112212212221221121221222122121222221111221212111111111111111111111", "positions_angstrom": [[10.276, 7.707, 11.309], [7.083, 2.262, 10.988], [5.775, 4.204, 5.322], [0.482, 7.724, 5.965], [7.397, 4.171, 7.332], [2.636, 3.701, 9.769], [5.47, 10.332, 10.659], [3.196, 2.467, 15.33], [6.583, 3.588, 11.742], [7.151, 4.893, 5.885], [1.87, 5.605, 8.201], [2.647, 4.184, 8.211], [4.549, 8.046, 6.223], [10.038, 4.964, 7.197], [6.926, 2.466, 9.406], [7.188, 5.26, 10.073], [6.435, 6.578, 9.569], [0.224, 9.252, 5.421], [7.64, 7.665, 9.448], [6.677, 8.81, 7.336], [5.986, 1.142, 11.506], [1.114, 0.074, 5.874], [10.056, 5.0, 5.566], [2.691, 8.866, 8.126], [0.391, 0.531, 7.242], [0.083, 6.272, 13.798], [1.888, 3.712, 11.23], [0.072, 7.45, 7.541], [1.223, 1.496, 5.092], [10.073, 5.835, 9.61], [10.142, 10.484, 11.763], [8.544, 4.627, 5.061], [2.878, 9.203, 9.701], [0.797, 4.043, 5.085], [2.868, 3.757, 12.482], [3.434, 2.932, 5.377], [6.705, 10.074, 9.646], [5.918, 7.465, 6.854], [4.088, 4.281, 7.476], [10.306, 6.548, 5.083], [3.37, 7.974, 10.637], [8.363, 1.619, 7.427], [0.286, 5.98, 8.221], [0.751, 2.51, 11.264], [2.669, 10.062, 5.927], [7.404, 5.02, 11.675], [9.507, 0.617, 8.049], [7.537, 9.067, 8.682], [5.611, 6.534, 8.147], [2.092, 7.518, 5.913], [8.942, 9.605, 8.154], [4.738, 3.371, 6.279], [8.594, 2.013, 11.487], [9.918, 1.239, 9.451], [7.131, 2.637, 7.816], [1.788, 3.089, 7.339], [9.057, 5.173, 11.787], [5.706, 2.26, 7.05], [6.842, 6.506, 5.917], [4.488, 2.234, 14.361], [4.054, 10.37, 9.868], [10.061, 1.428, 11.029], [4.546, 7.809, 11.757], [5.571, 6.878, 10.901], [1.145, 5.212, 11.516], [5.311, 9.291, 11.899], [2.709, 4.014, 15.458], [1.448, 9.579, 10.317], [0.578, 9.128, 11.651], [10.301, 6.092, 11.185], [1.808, 2.898, 5.701], [3.081, 8.616, 6.561], [2.153, 1.802, 19.098], [2.106, 10.244, 22.798], [3.647, 1.827, 16.802], [5.607, 10.242, 22.794], [5.756, 9.1, 18.814], [0.301, 7.976, 18.671], [1.796, 9.225, 18.434], [3.857, 3.845, 22.36], [0.74, 4.201, 17.592], [3.989, 2.673, 18.651], [7.313, 1.257, 17.058], [2.49, 9.119, 15.419], [3.86, 5.314, 20.97], [7.359, 5.313, 20.978], [5.529, 5.47, 17.45], [2.115, 7.801, 22.743], [0.275, 0.982, 17.351], [0.356, 5.317, 20.982], [7.356, 3.84, 22.365], [4.188, 7.298, 13.198], [5.545, 1.322, 19.065], [9.106, 7.8, 22.75], [3.828, 8.201, 18.708], [0.229, 2.477, 18.639], [1.842, 1.556, 15.095], [9.215, 9.144, 18.42], [4.076, 7.054, 17.017], [2.11, 4.993, 22.79], [7.361, 2.588, 20.779], [5.79, 10.348, 17.198], [3.865, 7.843, 20.784], [0.349, 2.591, 20.784], [2.33, 6.502, 15.176], [5.609, 6.432, 21.266], [0.354, 10.563, 20.985], [7.36, 7.841, 20.788], [0.325, 3.611, 14.033], [3.855, 10.562, 20.978], [9.105, 4.992, 22.798], [9.3, 5.34, 17.427], [2.175, 5.571, 17.052], [3.858, 9.094, 22.371], [2.017, 10.483, 16.771], [0.356, 9.096, 22.378], [9.107, 6.433, 21.274], [3.843, 9.912, 17.574], [5.608, 2.549, 22.73], [7.357, 9.093, 22.374], [3.856, 2.588, 20.779], [9.085, 1.343, 19.23], [7.359, 10.56, 20.98], [5.608, 7.798, 22.744], [9.029, 10.427, 16.477], [0.355, 3.845, 22.368], [5.928, 3.734, 18.341], [5.608, 1.176, 21.261], [0.359, 7.843, 20.793], [9.105, 10.244, 22.802], [2.105, 1.18, 21.267], [5.604, 4.991, 22.791], [7.467, 7.974, 18.59], [7.4, 6.337, 17.395], [7.128, 2.432, 14.078], [9.179, 6.627, 19.175], [2.105, 2.553, 22.735], [9.105, 1.18, 21.268], [7.403, 2.407, 18.684], [2.11, 6.433, 21.268], [3.604, 4.521, 18.018], [9.103, 2.55, 22.741], [9.62, 1.553, 15.156], [5.499, 6.668, 19.176], [0.334, 6.729, 17.014], [0.884, 7.961, 14.731], [5.448, 4.966, 15.56], [4.006, 7.976, 15.117], [2.163, 6.694, 19.001], [8.92, 3.725, 18.514], [7.047, 5.479, 13.166], [7.34, 9.113, 16.856], [5.818, 3.904, 14.028], [1.349, 8.863, 12.994], [8.659, 4.672, 15.761], [7.748, 10.56, 14.617], [1.802, 4.972, 13.806], [10.518, 9.298, 15.937], [5.166, 9.837, 15.258], [5.983, 11.097, 13.964], [9.246, 4.857, 13.986], [8.269, 1.516, 14.503], [0.421, 2.24, 14.766]]}, "run_times": ["melt and quench of 2 cells with the learned potential PET-MAD, 64 runs (163 atoms): 2,626 to 5,977 s each on 4 vCPUs (AMD EPYC, Intel Xeon).", "r²SCAN relaxation, 128 runs (163 atoms): 97 to 1,027 s each on 16 vCPUs (AMD EPYC, Intel Xeon).", "HSE06 single point, 4 runs (163 atoms): 608 to 987 s each on 16 vCPUs (AMD EPYC, Intel Xeon)."]}